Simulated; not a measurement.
{"formula": "Cu3Ni(OH)6Cl2", "space_group": "R-3m", "property": "lattice thermal conductivity", "of": {"temperature_K": 300}, "method": {"name": "the phonons' Boltzmann equation with three-phonon, four-phonon and isotope scattering but none by spins, and wave-like tunnelling between branches, on forces from r²SCAN+U", "program": "The DFT code, and phono3py 4.13, with our own scripts for the force constants, the four-phonon rates and the isotopes' scattering", "known_error": "In our test of r²SCAN near 300 K on 44 crystals that are bonded in three dimensions, it lay typically 13% above single crystals' measured values and 50% above polycrystals', and one in ten was off by a factor of 2. None of those was a metal or a magnet, or held hydrogen. Our first tests had four-phonon rates from the quartic constants alone. With this record's method, on r²SCAN's or r²SCAN+rVV10's forces from the DFT code, 68 crystals' conductivities near 300 K lay a median of 12% above their measured values, and missed them by a factor of 1.3 on average. Most of those have no molecular ion."}, "notes": ["The crystal is taken as perfectly ordered, and any mixing of its elements on one kind of site, as in a solid solution, would usually lower the conductivity, and greatly if their masses differ widely.", "The conductivity is a mean over directions, for the perfect lattice as it is at 0 K, whether or not that survives to this temperature.", "The force constants were fitted to the forces in 40 randomly displaced supercells, with Born charges found by perturbation theory with PBEsol+U, on the crystal as relaxed in that, with a U of 7 eV on Cu and 6.2 eV on Ni.", "The strongest bonds set the cubic forces' share, which says little of a loosely held atom.", "The carriers' medians are weighted by the heat that each mode carries, and that of the free path needn't be the product of the other two. These medians follow whichever modes still carry the heat, so more scattering can raise them.", "Branches are counted from the lowest at each wavevector.", "The phonons' mesh has 441 wavevectors, and a listed mode's share of the heat is that of all its equivalent wavevectors together. The modes nearest Γ also stand for the longer waves that the mesh misses, so their shares, and those of the lowest frequencies, depend on the mesh.", "Tunnelling between branches is in the conductivity, and is left out of the shares of the heat and of the medians.", "Hydrogen's zero-point motion is large, and its effect on the force constants is left out. In our test, r²SCAN gave LiH 1.5 times its measured conductivity, and NaH 3 times a pressed pellet's.", "The heat capacity and the diffusivity too are the vibrations' alone.", "Wavevectors q are in the reciprocal axes of the conventional cell.", "The remaining notes are on the crystal's structure and ground state.", "r²SCAN+U can choose the wrong magnetic order, or give one to a crystal that really has none."], "caution": "The crystal's structure or ground state is in some doubt; see the notes after the results.", "values": {"conductivity_W_per_m_K": 7.7, "conductivity_by_axis_W_per_m_K": {"a": 6.8, "b": 6.8, "c": 9.6}, "isotopically_pure_conductivity_W_per_m_K": 7.9, "conductivity_in_100_nm_grains_W_per_m_K": 5.0, "conductivity_by_axis_within_one_100_nm_grain_W_per_m_K": {"a": 4.4, "b": 4.4, "c": 6.1}, "frequency_below_which_heat_is_carried_in_100_nm_grains_cm-1": {"50%": 73, "90%": 179}, "percent_of_heat_by_the_lowest_three_branches_in_100_nm_grains": 67, "lattice_thermal_diffusivity_mm2_per_s": 3.1, "isochoric_heat_capacity_MJ_per_m3_K": 2.47, "heat_carriers": {"median_free_path_nm": 42, "median_speed_km_per_s": 3.0, "median_lifetime_ps": 13, "percent_of_heat_capacity_that_carries_half_the_heat": 1.1}, "frequency_below_which_heat_is_carried_cm-1": {"50%": 59, "90%": 149}, "percent_of_heat_by_frequency_cm-1": {"0 to 25": 12, "25 to 50": 30, "50 to 75": 24, "75 to 100": 12, "100 to 125": 8, "125 to 150": 4, "150 to 175": 3, "175 to 200": 2, "200 to 225": 1, "over 225": 4}, "percent_of_heat_by_branch": {"1": 22, "2": 33, "3": 23, "4": 3, "5": 2, "6": 4, "7 to 54": 13}, "modes_that_carry_the_most_heat": [{"branch": 2, "at": "q = (1/7, 0, 0)", "equivalent_wavevectors": 6, "frequency_cm-1": 22, "speed_km_per_s": 3.2, "lifetime_ps": 88, "percent_of_heat": 6.4}, {"branch": 3, "at": "q = (1/7, 0, 0)", "equivalent_wavevectors": 6, "frequency_cm-1": 44, "speed_km_per_s": 5.6, "lifetime_ps": 26, "percent_of_heat": 5.8}, {"branch": 3, "at": "q = (0, 0, 1/3)", "equivalent_wavevectors": 2, "frequency_cm-1": 44, "speed_km_per_s": 5.3, "lifetime_ps": 54, "percent_of_heat": 4.2}, {"branch": 2, "at": "q = (1/7, 0, 1/3)", "equivalent_wavevectors": 6, "frequency_cm-1": 28, "speed_km_per_s": 3.0, "lifetime_ps": 67, "percent_of_heat": 4.0}, {"branch": 1, "at": "q = (0, 1/7, 1/3)", "equivalent_wavevectors": 6, "frequency_cm-1": 27, "speed_km_per_s": 2.8, "lifetime_ps": 62, "percent_of_heat": 3.1}, {"branch": 1, "at": "q = (1/7, 0, 0)", "equivalent_wavevectors": 6, "frequency_cm-1": 22, "speed_km_per_s": 3.3, "lifetime_ps": 36, "percent_of_heat": 2.8}, {"branch": 2, "at": "q = (1/7, 1/7, 1/3)", "equivalent_wavevectors": 12, "frequency_cm-1": 43, "speed_km_per_s": 3.5, "lifetime_ps": 20, "percent_of_heat": 2.5}, {"branch": 3, "at": "q = (1/7, 0, 1/3)", "equivalent_wavevectors": 6, "frequency_cm-1": 67, "speed_km_per_s": 5.5, "lifetime_ps": 13, "percent_of_heat": 2.5}], "heat_capacity_weighted_anharmonic_linewidth_percent_of_frequency": 1.6, "cubic_forces_at_classical_thermal_displacements_percent_of_harmonic": 19, "four_phonon_percent_of_heat_carrying_phonons_scattering": 13, "tunnelling_percent_of_conductivity": 5}, "structure": {"cell": {"a": 6.879, "c": 13.688}, "sites": [["Cu", "9d", 0.5, 0, 0.5], ["Ni", "3a", 0, 0, 0], ["O", "18h", 0.1254, 0.8746, 0.1057], ["H", "18h", 0.1332, 0.8668, 0.5905], ["Cl", "6c", 0, 0, 0.3121]], "relaxed_in": "r²SCAN+U (U = 2.4 eV on Ni)", "starting_structure": "a calculated one from the Materials Project"}, "ground_state": {"method": "r²SCAN+U", "program": "dft", "energy_above_hull_meV_per_atom": 0, "magnetic_order": "antiferromagnetic", "kind_of_order_is_decided_in_this_method": false}, "notes_on_the_results": {"notes": ["The isotopes' scattering is by Tamura's formula, with each atom's density of modes from our own sum over 18,518 wavevectors, in place of phono3py's widths.", "The four-phonon rates are our own sum of the golden rule. Beside the quartic constants, their amplitude has the cubic ones in second order, which cancel much of the quartic term where stiff bonds swing.", "Resonances, which the three-phonon rates already count, are subtracted from the four-phonon ones, and a rate that then falls below zero is set to zero.", "The forces are those of the antiferromagnetic state that was calculated, at 0 K. Its spins then have less symmetry than the crystal, so the fit averages the force constants over their domains, and misses the harmonic forces by 1.6%. Heat that the spins carry is left out, and so is their scattering of phonons. That scattering would lower the lattice's part, above all where the spins are disordered. In our test at 300 K, MnF₂, MnO and MnTe, and NiO and Fe₂O₃ with a U, came out at 0.7 to 1.4 times their measured conductivities, but Cr₂O₃ at 3.4 times.", "The conductivity along c may not be converged, since the mesh of phonons has no more wavevectors along c than the coarser one that checks it.", "The conductivity would be 16% higher without four-phonon scattering, and unchanged in the relaxation-time approximation.", "Our own correction for the longest sound waves, which phono3py's mesh samples poorly, gives 14% of the conductivity.", "The grains' walls are taken to scatter every phonon. The conductivity in grains includes 0.36 W/(m K) of tunnelling, which was calculated again with the walls' scattering added to the modes' widths. The values by axis within one grain include tunnelling.", "Tunnelling isn't calculated again for the mean values without four-phonon scattering and with one isotope of each element, but is held at 0.40 W/(m K).", "By the fitted force constants, the lowest optical mode at Γ is 105 cm⁻¹, with 83% of its kinetic energy on Cu and 11% on Ni; and the lowest mode of the waves that double the cell, at q = (1/2, 0, 1/2), is 47 cm⁻¹, with 43% of its kinetic energy on Cu, 24% on O, 17% on Ni and 15% on Cl. A mode can be low because its atoms are heavy, so these shares needn't show which atom is held most loosely.", "A separate calculation of its harmonic spectrum, by frozen waves, found no imaginary mode at its own wavevectors.", "The remaining notes are on the crystal's structure and ground state.", "The magnetic order is undecided, since the lowest states are too close to rank with confidence.", "A non-collinear magnetic order, of which none was calculated, is likely to be lower.", "In its magnetic order, a distortion shifts atoms by up to 0.02 Å, which is averaged out in the structure that is given.", "The crystal has moments on Cu, which has no U, and in our tests on such compounds the gap in r²SCAN+U was typically a third of HSE06's."]}, "run_times": {"this_property": ["Drawing of randomly displaced supercells: 3 s on 4 vCPUs (AMD EPYC).", "r²SCAN+U single point, 44 runs (spin-polarised): from 37 s (108 atoms, 6 k-points) to 4.0 min (180 atoms, 12 k-points) on 16 vCPUs (AMD EPYC), summing to 62 min.", "PBEsol+U single point, 2 runs (36 atoms, 24 k-points, spin-polarised): 19 to 26 s each on 4 vCPUs (AMD EPYC).", "PBEsol+U single point (36 atoms, 96 k-points, spin-polarised): 28 s on 16 vCPUs (AMD EPYC).", "PBEsol+U search for the lowest filling of the orbitals (36 atoms, 12 k-points, spin-polarised, light settings): 59 s on 4 vCPUs (AMD EPYC).", "PBEsol+U relaxation (36 atoms, 24 k-points, spin-polarised, 6 steps): 19 s on 16 vCPUs (AMD EPYC).", "PBEsol+U single point with band energies, 2 runs (36 atoms, 96 k-points, spin-polarised): 42 s (bands at 34 k-points) and 63 s (bands at 86 k-points) on 16 vCPUs.", "PBEsol+U DFPT permittivity and Born charges with their ground state (36 atoms, 40 k-points, further k-points of its own for the field's response, spin-polarised): 54 s on 16 vCPUs (AMD EPYC).", "phono3py and our own script, phonon Boltzmann transport with three-phonon scattering and randomly sampled four-phonon processes, after a fit of force constants to given forces (18 atoms, 441 three-phonon q-points): 23 min on 16 vCPUs (Intel Xeon).", "Together these used 24 vCPU-hours."]}}